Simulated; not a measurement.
{"formula": "C13H12N4O3S", "space_group": "P2_1/m", "property": "electric field gradients and quadrupole couplings", "method": {"name": "r²SCAN+rVV10", "program": "dft", "known_error": "In our tests on 74 crystals, 83 quadrupole couplings of various elements lay typically 10% from the measured ones, and within 25% four times in five, though small ones can be far off."}, "notes": ["The gradients are for atoms at rest. Vzz is the tensor's principal value of largest size. A coupling is the size of eQVzz/h, for the isotope's tabulated quadrupole moment Q (Stone, IAEA, INDC(NDS)-0833, 2021). A site's number counts its element's sites in the structure's order.", "Our tests had no ²H, and no ¹⁴N in a molecule. Where water or a CH₃, NH₃ or NH₄ group turns, a measured coupling is an average, and can be far smaller."], "caution": "Some of these results are doubtful; see the notes after them.", "structure": {"cell": {"a": 8.134, "b": 6.435, "c": 12.414, "beta": 98.02}, "sites": [["C", "2e", 0.0187, 0.25, 0.0122], ["C", "2e", 0.0243, 0.25, 0.3714], ["C", "2e", 0.0566, 0.25, 0.1849], ["C", "2e", 0.0604, 0.25, 0.9037], ["C", "2e", 0.0607, 0.25, 0.7171], ["C", "2e", 0.2298, 0.25, 0.7536], ["C", "2e", 0.3044, 0.25, 0.3233], ["C", "2e", 0.3635, 0.25, 0.6878], ["C", "2e", 0.7042, 0.25, 0.9721], ["C", "2e", 0.7537, 0.25, 0.4277], ["C", "2e", 0.7714, 0.25, 0.2306], ["C", "2e", 0.8864, 0.25, 0.1542], ["C", "2e", 0.9638, 0.25, 0.8021], ["H", "2e", 0.0128, 0.25, 0.6311], ["H", "2e", 0.3205, 0.25, 0.5992], ["H", "2e", 0.3635, 0.25, 0.2502], ["H", "2e", 0.6083, 0.25, 0.0248], ["H", "2e", 0.6245, 0.25, 0.3912], ["H", "2e", 0.8294, 0.25, 0.7893], ["H", "4f", 0.2181, 0.6117, 0.5222], ["H", "4f", 0.3072, 0.6112, 0.0789], ["H", "4f", 0.3416, 0.1114, 0.3712], ["O", "2e", 0.0832, 0.25, 0.468], ["O", "2e", 0.5112, 0.25, 0.7242], ["O", "2e", 0.6196, 0.25, 0.2109], ["N", "2e", 0.1253, 0.25, 0.2915], ["N", "2e", 0.1389, 0.25, 0.0987], ["N", "2e", 0.854, 0.25, 0.339], ["N", "2e", 0.8638, 0.25, 0.042], ["S", "2e", 0.2701, 0.25, 0.8933]], "relaxed_in": "r²SCAN+rVV10", "starting_structure": "a measured one from the Crystallography Open Database"}, "values": {"sites": {"C1": {"Vzz_1e21_V_per_m2": -1.59, "asymmetry": 0.18}, "C2": {"Vzz_1e21_V_per_m2": 1.74, "asymmetry": 0.95}, "C3": {"Vzz_1e21_V_per_m2": -1.84, "asymmetry": 0.43}, "C4": {"Vzz_1e21_V_per_m2": -1.98, "asymmetry": 0.04}, "C5": {"Vzz_1e21_V_per_m2": 3.11, "asymmetry": 0.26}, "C6": {"Vzz_1e21_V_per_m2": -2.25, "asymmetry": 0.27}, "C7": {"Vzz_1e21_V_per_m2": 3.95, "asymmetry": 0.3}, "C8": {"Vzz_1e21_V_per_m2": 4.61, "asymmetry": 0.25}, "C9": {"Vzz_1e21_V_per_m2": 4.2, "asymmetry": 0.17}, "C10": {"Vzz_1e21_V_per_m2": 3.72, "asymmetry": 0.16}, "C11": {"Vzz_1e21_V_per_m2": -2.56, "asymmetry": 0.89}, "C12": {"Vzz_1e21_V_per_m2": 2.16, "asymmetry": 0.25}, "C13": {"Vzz_1e21_V_per_m2": 2.17, "asymmetry": 0.46}, "H1": {"Vzz_1e21_V_per_m2": 2.73, "asymmetry": 0.04, "isotope": "2H", "quadrupole_coupling_size_MHz": 0.189, "highest_NQR_line_MHz": 0.144}, "H2": {"Vzz_1e21_V_per_m2": 2.41, "asymmetry": 0.03, "isotope": "2H", "quadrupole_coupling_size_MHz": 0.166, "highest_NQR_line_MHz": 0.126}, "H3": {"Vzz_1e21_V_per_m2": 2.7, "asymmetry": 0.07, "isotope": "2H", "quadrupole_coupling_size_MHz": 0.186, "highest_NQR_line_MHz": 0.143}, "H4": {"Vzz_1e21_V_per_m2": 2.69, "asymmetry": 0.09, "isotope": "2H", "quadrupole_coupling_size_MHz": 0.186, "highest_NQR_line_MHz": 0.143}, "H5": {"Vzz_1e21_V_per_m2": 2.81, "asymmetry": 0.06, "isotope": "2H", "quadrupole_coupling_size_MHz": 0.195, "highest_NQR_line_MHz": 0.149}, "H6": {"Vzz_1e21_V_per_m2": 2.83, "asymmetry": 0.07, "isotope": "2H", "quadrupole_coupling_size_MHz": 0.196, "highest_NQR_line_MHz": 0.15}, "H7": {"Vzz_1e21_V_per_m2": 2.71, "asymmetry": 0.07, "isotope": "2H", "quadrupole_coupling_size_MHz": 0.187, "highest_NQR_line_MHz": 0.144}, "H8": {"Vzz_1e21_V_per_m2": 2.68, "asymmetry": 0.06, "isotope": "2H", "quadrupole_coupling_size_MHz": 0.185, "highest_NQR_line_MHz": 0.142}, "H9": {"Vzz_1e21_V_per_m2": 2.77, "asymmetry": 0.1, "isotope": "2H", "quadrupole_coupling_size_MHz": 0.191, "highest_NQR_line_MHz": 0.148}, "O1": {"Vzz_1e21_V_per_m2": -13.8, "asymmetry": 0.49, "isotope": "17O", "quadrupole_coupling_size_MHz": 8.52, "highest_NQR_line_MHz": 2.45}, "O2": {"Vzz_1e21_V_per_m2": -18.1, "asymmetry": 0.27, "isotope": "17O", "quadrupole_coupling_size_MHz": 11.2, "highest_NQR_line_MHz": 3.31}, "O3": {"Vzz_1e21_V_per_m2": -14.2, "asymmetry": 0.31, "isotope": "17O", "quadrupole_coupling_size_MHz": 8.81, "highest_NQR_line_MHz": 2.6}, "N1": {"Vzz_1e21_V_per_m2": -8.12, "asymmetry": 0.05, "Vzz_axis": "along b", "isotope": "14N", "quadrupole_coupling_size_MHz": 4.01, "highest_NQR_line_MHz": 3.06}, "N2": {"Vzz_1e21_V_per_m2": -6.98, "asymmetry": 0.46, "Vzz_axis": "along a", "isotope": "14N", "quadrupole_coupling_size_MHz": 3.45, "highest_NQR_line_MHz": 2.99}, "N3": {"Vzz_1e21_V_per_m2": -7.82, "asymmetry": 0.08, "Vzz_axis": "along b", "isotope": "14N", "quadrupole_coupling_size_MHz": 3.86, "highest_NQR_line_MHz": 2.98}, "N4": {"Vzz_1e21_V_per_m2": -5.8, "asymmetry": 0.11, "Vzz_axis": "along b", "isotope": "14N", "quadrupole_coupling_size_MHz": 2.87, "highest_NQR_line_MHz": 2.23}, "S": {"Vzz_1e21_V_per_m2": 16.5, "asymmetry": 0.55, "isotope": "33S", "quadrupole_coupling_size_MHz": 27.7, "highest_NQR_line_MHz": 14.5}}}, "ground_state": {"method": "r²SCAN+rVV10", "program": "dft", "energy_above_hull_meV_per_atom": 214, "magnetic_order": "none"}, "notes_on_the_results": {"notes": ["By Löwdin's projections, N1's p orbital along the axis of Vzz holds 1.55 electrons, and the two across it 1.19 each on average; N2's p orbital along the axis of Vzz holds 1.56 electrons, and the two across it 1.20 each on average; N3's p orbital along the axis of Vzz holds 1.55 electrons, and the two across it 1.19 each on average. These counts move charge from anions to cations, so they compare only between sites with like neighbours, and to about 0.03 electron. In our tests such counts followed large changes of a gradient, but not always those of about 10%.", "Where the asymmetry is near 1, Vzz's sign and axis say little.", "The remaining notes are on the crystal's structure and ground state.", "Its volume ends 6% smaller than in the measured structure from which it began. The calculation leaves out thermal and zero-point expansion.", "In our tests on crystals of molecules, so narrow a gap in r²SCAN+rVV10 was typically 25 to 40% narrower than HSE06's, which may itself be too narrow."]}, "run_times": {"this_property": ["r²SCAN+rVV10 single point with electric field gradients (66 atoms, 60 k-points): 32 s on 16 vCPUs (Intel Xeon).", "r²SCAN+rVV10 single point (66 atoms, 60 k-points): 47 s on 16 vCPUs (Intel Xeon).", "Together these used 21 vCPU-minutes."]}}